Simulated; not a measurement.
{"formula": "HfTi2Ni3PdAs4", "space_group": "Pm", "property": "orbital make-up of the electronic states", "method": {"name": "r²SCAN, with Löwdin's projections of the states", "program": "our DFT code", "known_error": "In our tests on 61 crystals, our DFT code and VASP agreed within 0.05 eV on a centre and 1 point on a share nine times in ten, but another choice of orbitals often changes a share by 10 to 60% of itself, and typically moves a centre by 0.1 eV, or by 0.3 for an early metal's d and 0.7 for a metal's p."}, "notes": ["Our DFT code projects the states on free atoms' orbitals, made orthogonal by Löwdin's method, and our own script averages over energy, so counts and shares are approximate.", "A shell's centre is the mean energy of the middle 80% of its filled states, over all its element's atoms, and its marks are the means around their 10% and 90% points. Its count includes its share of the bonds, so a formally empty shell has one too.", "Energies are from the Fermi level, and states are counted down to −12 eV, or −17 for Hf 5d, Ti 3d, As 4s and As 4p. A shell may have gaps between its marks, so its centre is a mean and needn't be a level. Weight in a distant band can pull a mark far out, and the centre too.", "Densities of states are of both spins, and are converged to about 5%, except beside narrow peaks and in dips. Those at the Fermi level are averaged over about 0.1 eV, so beside a steep edge they take in its tail.", "The rest of the states lies in shells that aren't named, such as most elements' outer s, or in no orbital, as between the atoms. Most metals' empty p shells aren't projected on, so their neighbours' counts and shares take in part of that weight.", "These states are calculated without spin–orbit coupling, which would split Hf 5d."], "values": {"filled_shells": {"Hf 5d": {"electrons_per_atom": 3.3, "centre_eV": -3.34, "lower_mark_eV": null, "upper_mark_eV": -0.7}, "Ti 3d": {"electrons_per_atom": 2.9, "centre_eV": -2.3, "lower_mark_eV": -6.2, "upper_mark_eV": -0.5}, "Ni 3d": {"electrons_per_atom": 8.9, "centre_eV": -2.23, "lower_mark_eV": -4.0, "upper_mark_eV": -0.9}, "Pd 4d": {"electrons_per_atom": 9.1, "centre_eV": -4.02, "lower_mark_eV": -5.8, "upper_mark_eV": -1.9}, "As 4s": {"electrons_per_atom": 1.6, "centre_eV": -12.24, "lower_mark_eV": -13.2, "upper_mark_eV": -8.0}, "As 4p": {"electrons_per_atom": 3.8, "centre_eV": -4.42, "lower_mark_eV": -6.6, "upper_mark_eV": -1.4}}, "states_at_the_fermi_level_per_eV_per_atom": 0.15, "mean_states_per_eV_per_atom_in_ranges_from_the_fermi_level": {"−1.5 to 0 eV": 0.68, "−0.3 to 0 eV": 0.18, "0 to 0.3 eV": 0.54, "0 to 1.5 eV": 0.71}, "shares_at_the_fermi_level_percent": {"Ti 3d": 42, "Ni 3d": 25, "As 4p": 14, "Hf 5d": 9, "Pd 4d": 4, "As 4s": 1, "the rest": 4}, "states_at_the_fermi_level_per_eV_per_atom_of_its_element": {"Hf 5d": 0.15, "Ti 3d": 0.34, "Ni 3d": 0.14, "Pd 4d": 0.073, "As 4s": 0.003, "As 4p": 0.055}}, "structure": {"cell": {"a": 6.291, "b": 3.716, "c": 7.29, "beta": 91.3}, "sites": [["Hf", "1a", 0, 0, 0], ["Ti", "1a", 0.4968, 0, 0.8665], ["Ti", "1b", 0.0711, 0.5, 0.3671], ["Ni", "1a", 0.3904, 0, 0.246], ["Ni", "1b", 0.1794, 0.5, 0.7449], ["Ni", "1b", 0.677, 0.5, 0.1258], ["Pd", "1a", 0.9098, 0, 0.6186], ["As", "1a", 0.3107, 0, 0.5581], ["As", "1a", 0.7671, 0, 0.3052], ["As", "1b", 0.3014, 0.5, 0.0623], ["As", "1b", 0.7648, 0.5, 0.8078]], "relaxed_in": "r²SCAN", "starting_structure": "a calculated one from the Open Quantum Materials Database"}, "ground_state": {"method": "r²SCAN", "program": "our DFT code", "energy_above_hull_meV_per_atom": 37, "magnetic_order": "none"}, "notes_on_the_results": {"notes": ["Part of Hf 5d lies far down, among the s bands, which pull its lower mark down to −8.9 eV, so that isn't given as a value.", "Within 1.5 eV of the Fermi level the density of states, per eV and atom and averaged over about 0.1 eV, is highest (1.06) at +1.40 eV. Within 1.5 eV of the Fermi level it is lowest (0.14) at −0.05 eV."]}, "run_times": {"this_property": ["Our DFT code, r²SCAN single point with density of states (11 atoms, 300 k-points, 1,782-point k-mesh for the density of states): 3.0 min on 16 vCPUs (Intel Xeon)."]}}